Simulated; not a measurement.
{"material": "amorphous Ge₂₉Sn₂₇In₂₃Zn₂₁ oxide", "nominal_atomic_percent": {"Ge": 10.84, "In": 8.6, "O": 62.62, "Sn": 10.09, "Zn": 7.85}, "how_its_cells_were_made": "The learned potential PET-MAD-S 1.6 cooled 6 melts of about 100 atoms (starting temperature 3300 to 4100 K) at 72 to 91 K/ps, with its pressure corrected to DFT's, to 45% of their starting temperature, and then to 300 K in a few ps. VASP, in r²SCAN+rVV10 without spin, then relaxed each glass's atoms and volume at 0 K. Springs kept the hot anions from pairing. So fast a quench leaves more disorder than a real glass has, and the composition may really crystallise or unmix.", "cell": "Number 1 of 6. One cell's values scatter about the glass's.", "atoms_in_the_cell": {"Ge": 11, "In": 8, "O": 62, "Sn": 10, "Zn": 8}, "structure": {"method": "A learned potential's quench, last relaxed in r²SCAN+rVV10 by our DFT code.", "cubic_cell_side_angstrom": 10.728, "positions_angstrom": {"Ge": [[10.35, 4.93, 3.13], [6.53, 4.4, 4.43], [4.79, 3.15, 6.72], [9.07, 1.55, 7.68], [4.5, 7.08, 2.93], [7.59, 6.85, 6.73], [3.95, 2.48, 9.35], [3.6, 1.07, 2.18], [1.85, 2.99, 5.6], [1.34, 0.22, 3.6], [9.71, 5.34, 9.84]], "In": [[7.2, 5.51, 1.35], [8.56, 9.7, 9.77], [9.86, 4.56, 6.76], [1.64, 3.93, 0.72], [6.85, 3.92, 9.17], [10.19, 7.39, 1.82], [2.2, 6.25, 4.9], [6.35, 1.75, 1.08]], "O": [[8.79, 5.81, 2.78], [0.88, 1.64, 4.98], [4.05, 8.73, 2.48], [6.98, 8.66, 10.68], [7.78, 0.68, 10.68], [5.15, 1.9, 2.87], [9.0, 6.48, 0.23], [1.98, 0.09, 1.87], [5.27, 9.05, 8.1], [4.64, 0.29, 0.9], [9.08, 2.63, 6.31], [8.26, 1.55, 2.22], [9.13, 8.43, 3.48], [2.43, 8.05, 9.07], [2.93, 2.74, 1.9], [4.33, 0.98, 8.54], [10.7, 1.09, 0.01], [0.69, 5.48, 1.78], [8.59, 5.0, 8.53], [4.51, 8.15, 10.51], [10.44, 3.86, 10.47], [1.08, 9.54, 4.56], [6.2, 5.72, 10.26], [4.14, 6.74, 4.58], [3.54, 6.08, 1.85], [2.64, 10.01, 6.89], [0.37, 6.57, 3.99], [5.79, 4.74, 2.86], [6.23, 7.29, 2.38], [8.09, 0.08, 7.81], [8.41, 0.47, 4.64], [10.12, 3.26, 2.4], [3.09, 0.67, 3.89], [1.81, 6.52, 6.89], [3.95, 3.88, 8.12], [7.44, 2.96, 4.28], [10.52, 9.05, 9.48], [1.32, 8.13, 1.04], [1.13, 3.77, 7.01], [8.7, 2.49, 9.08], [7.27, 5.8, 5.12], [6.34, 2.87, 7.4], [10.72, 0.94, 7.7], [5.66, 0.23, 5.71], [7.73, 8.22, 8.16], [10.46, 0.68, 3.01], [2.18, 10.67, 9.86], [4.99, 4.01, 5.21], [2.3, 2.7, 9.83], [10.24, 4.11, 4.71], [6.73, 10.11, 2.68], [7.62, 3.58, 0.54], [3.37, 2.18, 6.18], [9.65, 9.44, 1.15], [6.21, 6.2, 7.62], [9.31, 6.54, 6.47], [2.57, 5.34, 10.13], [2.39, 4.17, 4.4], [0.28, 6.02, 8.88], [5.26, 2.93, 10.37], [7.16, 8.25, 5.63], [10.48, 8.86, 6.73]], "Sn": [[0.78, 9.98, 0.37], [8.73, 10.32, 2.79], [6.73, 9.76, 6.84], [9.4, 2.24, 4.13], [3.49, 9.83, 8.67], [6.11, 7.45, 9.26], [9.19, 2.27, 0.47], [0.68, 7.8, 8.07], [2.83, 7.1, 0.22], [5.6, 9.21, 1.32]], "Zn": [[0.79, 10.46, 6.38], [6.5, 1.07, 4.16], [1.06, 1.47, 9.13], [7.57, 7.35, 3.86], [3.75, 0.2, 5.67], [2.19, 5.06, 8.22], [4.03, 3.78, 3.17], [10.31, 8.06, 5.02]]}}, "density": {"method": "The volume that VASP's r²SCAN+rVV10 gave after the learned potential's quench.", "known_error": "It was 4% from the measured density (root mean square) in 45 oxide glasses and dense films.", "g_per_cm3": 5.94}, "thermal_conductivity": {"method": "Calculated by the harmonic theory of Allen and Feldman, in r²SCAN+rVV10 without spin, by our plane-wave PAW DFT code. That relaxed the cell's atoms again at its volume, to 0.003 eV/Å, and found its force constants by perturbation theory, at 500 eV and Γ. They were interpolated to 4×4×4 wavevectors, with the long-ranged forces of the Born charges. A mode's diffusivity sums its couplings to the others by the heat flux, and we gave that sum's delta function a Gaussian's standard deviation of 1.1 meV, which is four spacings of the lower half of the modes. The modes have Bose–Einstein statistics, and the structure is frozen at every temperature. Anharmonicity, the long free paths of sound waves, any electrons' heat and a film's interfaces are left out.", "known_error": "It usually reads low, and it failed its check on films. For about 55 bulk oxide glasses at room temperature, it gave a median 0.8 of the measured value, and 0.65 to 1.1 for eight in ten. About a quarter of those were measured as diffusivities, which we multiplied by our own heat capacities. For 19 oxide and nitride films the median was 0.8 too, but that range was 0.5 to 1.6, and it predicted the changes between one laboratory's films no better than assuming none. In–Zn and In–Ga–Zn oxides read 0.45 to 0.75, and no oxide of Hf or Zr could be checked. Other temperatures are nearly unchecked, and the cold values can be much lower still, as Si₃N₄'s was at 100 K.", "at_300_k_w_per_m_k": 0.772, "along_x_y_and_z_at_300_k_w_per_m_k": [0.783, 0.778, 0.756], "by_temperature_w_per_m_k": {"100 K": 0.435, "150 K": 0.573, "200 K": 0.665, "250 K": 0.728, "300 K": 0.772, "400 K": 0.827, "500 K": 0.857, "600 K": 0.875}}, "dielectric_response": {"method": "Perturbation theory in r²SCAN+rVV10 by our DFT code, on a shifted 2×2×2 mesh, with the ions' part from the harmonic modes at Γ. One soft mode can dominate that part in a cell.", "known_error": "These weren't themselves checked against measurements. In 356 oxide cells both constants were a median 2% above those of a method in VASP, whose static constant erred by about 25% against measured oxides. That one was 1.6 to 1.8 times too high for five of nine films with much La or Zr, and only 0.4 to 0.6 of the four highest measured constants, those of Nb₂O₅, SrTa₂O₆, LaLuO₃ and a bismuth borate.", "electronic_dielectric_constant": 3.98, "static_dielectric_constant": 13.5, "mean_born_charges_e": {"Ge": 3.47, "In": 3.37, "O": -2.0, "Sn": 4.09, "Zn": 2.26}}, "run_times": ["r²SCAN+rVV10 relaxation, perturbation theory with a field and Allen–Feldman sums in our DFT code (99 atoms): 659 s on 16 vCPUs (AMD EPYC)."]}